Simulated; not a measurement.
{"formula": "CuScHfSe4", "space_group": "Imma", "property": "point defect", "of": {"defect": "Mn on Hf's site"}, "method": {"name": "HSE06 supercell at one k-point, with the atoms held where r²SCAN left them after a search in PBEsol, and corrected for its size", "program": "VASP 6.6.1, with our DFT code for the band gap and the permittivities, and pydefect 0.10.1 for the correction", "known_error": "Twelve levels of V to Ni in five semiconductors, none an oxide or halide, lay 0.2 eV too near the valence band on average and up to 0.75; those tests had no host whose gap r²SCAN closes."}, "notes": ["Charges from +3 to −3 were calculated, in a supercell of 56 atoms whose images lie 10.9 Å apart. There, at one mean-value k-point, away from Γ, VASP relaxed 41 defect structures with PBEsol, and then, with r²SCAN, the best at each charge that the defect held. A relaxation stops, often at its first step in the second functional, once it is predicted to gain under 4 meV more in the first or 8 meV in the second, and that gain is counted. One that runs out of steps may have up to 50 meV left. The size correction (after Kumagai and Oba) uses a static permittivity of 19 to 32 by axis, from our DFT code's perturbation theory with r²SCAN. That functional gives this crystal next to no gap, so the permittivity is a rough one, from a coarse k-mesh that avoids the points of high symmetry.", "Where Mn has a partly filled d or f shell, its levels are less sure, since its structures and spins come from semilocal functionals, and a hybrid too can misplace such a shell.", "Only the nearest neighbours are listed, so longer bonds may be left out.", "The values leave out spin–orbit coupling.", "The remaining notes are on the crystal's structure and ground state.", "r²SCAN puts Cu's and Ag's filled d levels too high, so such a compound's gap is typically 0.6 to 1.1 eV too narrow, and can close."], "caution": "Some of these results are doubtful; see the notes after them.", "structure": {"cell": {"a": 7.692, "b": 7.707, "c": 10.906}, "sites": [["Cu", "4e", 0, 0.25, 0.6198], ["Sc", "4a", 0, 0, 0], ["Hf", "4c", 0.25, 0.25, 0.25], ["Se", "8h", 0, 0.0066, 0.2494], ["Se", "8i", 0.2443, 0.25, 0.0062]], "relaxed_in": "r²SCAN", "starting_structure": "a calculated one from the Alexandria database"}, "values": {"host_band_gap_eV": 0.59}, "ground_state": {"method": "r²SCAN", "program": "our DFT code", "energy_above_hull_meV_per_atom": 0, "magnetic_order": "none"}, "notes_on_the_results": {"notes": ["VASP then ran HSE06 on six of the defect's structures and on the perfect cell, with the atoms held. Those are the states that were stable in r²SCAN or might become so, with any other spin that lay lowest in PBEsol but that neither of the two could hold, and the hybrid hasn't tested any other charge. The valence-band top is the perfect cell's highest level, moved by r²SCAN's step from its k-point to the true top, and the gap of 0.6 eV is HSE06's by our DFT code.", "As the Fermi level rises through the gap, the defect's charge goes from 0 to −1, then −2. (0/−1) lies 0.06 eV above the valence-band top and 0.53 eV below the conduction-band bottom. (−1/−2) lies 0.24 eV above the valence-band top and 0.35 eV below the conduction-band bottom. No positive state was found to be stable in the gap.", "Counting from the valence-band top, the study from r²SCAN's energies, in the same gap, has (0/−1) at 0.32 eV; (−1/−2) at 0.50 eV.", "At a charge of 0, with three unpaired electrons and 80% of the atoms' spin on one Mn, it has 6 Se at 2.57 to 2.61 Å, where Hf had 6 Se at 2.66 to 2.69 Å. At a charge of −1, with four unpaired electrons and 88% of the atoms' spin on one Mn, it has 6 Se at 2.64 to 2.70 Å, where Hf had 6 Se at 2.66 to 2.69 Å. At a charge of −2, with five unpaired electrons and 96% of the atoms' spin on one Mn, it has 6 Se at 2.67 to 2.75 Å, where Hf had 6 Se at 2.66 to 2.69 Å.", "In HSE06 some of the charge is in a band at a charge of +3, +1 and −3, so those are left out.", "The charge −1 is stable by only 0.09 eV, which is within this method's error, so it may not be stable at all.", "In r²SCAN the crystal's bands meet or nearly do, so its step to the valence-band top is rough."]}, "run_times": {"this_property": ["Our DFT code, r²SCAN single point (14 atoms, 3×3×3 k-mesh): 18 s on 4 vCPUs (Intel Xeon).", "Our DFT code, HSE06 single point, 2 runs (14 atoms, 48 k-points): 1.9 to 3.6 min each on 16 vCPUs (Intel Xeon).", "Our DFT code, HSE06 single point with band energies (14 atoms, 48 k-points, bands at 4 k-points): 4.6 min on 16 vCPUs (Intel Xeon).", "Our DFT code, r²SCAN single point with band energies (14 atoms, 4×4×4 k-mesh, bands at 4 k-points): 27 s on 4 vCPUs (Intel Xeon).", "Our DFT code, r²SCAN DFPT permittivity and Born charges with their ground state (14 atoms, 3×3×3 k-mesh): 7.3 min on 16 vCPUs (Intel Xeon).", "Our DFT code, r²SCAN DFPT Γ-point phonons with their ground state (14 atoms, 3×3×3 k-mesh): 34 min on 16 vCPUs (Intel Xeon).", "pydefect, finite-size charge corrections, 49 runs: 1 to 3 s each on 4 vCPUs, summing to 1.9 min.", "Its runs, timed or not, include those on the perfect crystal, and the semilocal search for the defect's structures."]}}